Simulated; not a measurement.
{"molecule": "SiMe2", "what": "The cross section and rate for the ionisation of dimethylsilicon by electrons, with its polarisability, in the gas", "formula": "C2H6Si", "ligands": {"Me": "methyl"}, "about": "Each species is calculated as one molecule in vacuum, in its lowest form found. Molecules are chosen to fill series, and some have never been made.", "series": ["The ions of MMe2, in the gas", "The ions of SiMeX, in the gas", "The ions of SiX2, in the gas", "The ions of SiHₙMe2, in the gas", "The ions of SiH₂₋ₙMeₙ, in the gas", "The ions of SiMeₙ, in the gas", "The ions of SiMe₂₋ₙEtₙ, in the gas", "The ions of SiMe₂₋ₙ(CF3)ₙ, in the gas", "The ions of SiMe₂₋ₙ(vinyl)ₙ, in the gas", "The ions of SiMe₂₋ₙ(SiH3)ₙ, in the gas", "The ions of SiMe2Fₙ, in the gas", "The ions of SiMe₂₋ₙFₙ, in the gas", "The ions of SiMe2Clₙ, in the gas", "The ions of SiMe₂₋ₙClₙ, in the gas", "The ions of SiMe2Brₙ, in the gas", "The ions of SiMe₂₋ₙBrₙ, in the gas", "The ions of SiMe2Iₙ, in the gas", "The ions of SiMe₂₋ₙIₙ, in the gas", "The ions of SiMe₂₋ₙ(NCO)ₙ, in the gas", "The ions of SiMe2(NH2)ₙ, in the gas", "The ions of SiMe₂₋ₙ(NH2)ₙ, in the gas", "The ions of SiMe2(NMe2)ₙ, in the gas", "The ions of SiMe₂₋ₙ(NMe2)ₙ, in the gas", "The ions of SiMe₂₋ₙ(NEt2)ₙ, in the gas", "The ions of SiMe2(OH)ₙ, in the gas", "The ions of SiMe₂₋ₙ(OH)ₙ, in the gas", "The ions of SiMe2(OMe)ₙ, in the gas", "The ions of SiMe₂₋ₙ(OMe)ₙ, in the gas", "The ions of SiMe2(OEt)ₙ, in the gas", "The ions of SiMe₂₋ₙ(OEt)ₙ, in the gas", "The ions of SiMe₂₋ₙ(SH)ₙ, in the gas"], "method": {"structure": "The lowest form found of the neutral, a singlet, from starts that the learned potential OrbMol-v2 proposed. It was relaxed in ωB97X-D3(BJ), in PySCF.", "cross_section": "The binary-encounter-Bethe (BEB) model of Kim and Rudd (Phys. Rev. A 50, 3954), a formula with no fitted constant, on the binding and kinetic energies of Hartree–Fock orbitals from PySCF 2.15.1. Those are in def2-TZVP. The level with the largest share (96%) of the orbital that ωB97X-D3(BJ)'s ion lacks is moved to ωB97M-V's vertical ionisation energy, as is any that lies above that, and the others keep Hartree–Fock's energies, which are often too deep. The rates depend strongly on those levels, so they're rougher than the peak. It's the total over all the ions that a collision gives, but leaves out excitation followed by autoionisation. Orbitals of like energies are listed together. Atoms beyond Ne have that basis uncontracted, and SBKJC core potentials, after Huo and Kim (Chem. Phys. Lett. 319, 576). Ionisation from those cores is left out.", "on_G₀W₀'s_levels": "The same sum, on ωB97X-D3(BJ)'s orbitals in that basis, with their binding energies from PySCF's G₀W₀ (density-fitted, by analytic continuation), and with no level moved. Each estimates a band of the photoelectron spectrum, without spin–orbit coupling, though beyond about 20 eV a real band often breaks up into satellites. Levels that DFT puts deeper than 40 eV only keep DFT's energies, and are marked so. A level's make-up is Löwdin's, in the free atoms' orbitals.", "dipole_and_polarisability": "ωB97M-V without its VV10 term, in PySCF, with all electrons in x2c-TZVPPall and diffuse functions. The polarisability is the electronic part alone, from the dipole in small static fields."}, "checks_against_measurements": ["On 13 measured peak cross sections of main-group molecules (etchants, CO2 and halides of Si, Ga, Ge and Sn), BEB on Hartree–Fock's levels is off by a mean of 1.54 Å² (20.6%), and it misses the limits that were set beforehand (20% in values, 50% in their differences, and 85% of those with the right sign). Its mean signed error is -9.8%, and its largest is 3.71 Å². Its differences between related molecules are 38% off, and 10 of the 11 that are clearly not zero have the right sign. On those 13, BEB on G₀W₀'s levels is off by 22.7%, and misses the limits too. On 7 more (alcohols, oxides of nitrogen and C2H2), which are too few to judge, the two are off by 12.5% and 20.6%, or 16.1% and 19.5% with a rough value for SiMe4.", "The rates, and the cross sections away from the peak, aren't checked.", "On 240 measured photoelectron bands up to 20 eV, of 50 small closed-shell molecules with no metal (matched in order), G₀W₀ is off by a mean of 0.24 eV (1.6%) and at most 1.0 eV, which passes the limit of 3% that was set beforehand. On 58 measured first bands of closed shells, many with heavy atoms, G₀W₀ is off by a mean of 0.15 eV (1.3%) and at most 0.5 eV, which passes the limit of 3% that was set beforehand. Radicals' aren't checked.", "On 16 measured polarisabilities (of hydrides, halides, three metallocenes and OsO4), ωB97M-V is off by a mean of 0.31 Å³ (3.6%), which passes the limit of 6% that was set beforehand, as do its trends. It had no case like this one, so this counts as unchecked."], "vertical_ionisation_energy_eV": {"ωB97M-V": 8.19, "PBE0-D3(BJ)": 8.04, "r²SCAN-D4": 7.96, "B2GP-PLYP-D3(BJ)": 8.11, "CCSD(T)": 8.3}, "Hartree–Fock_orbitals_[binding_eV,kinetic_eV,electrons]": [[8.2, 16.6, 2, "moved to the ionisation energy"], [11.6, 27.9, 2], [14.7, 26.0, 4], [15.4, 23.6, 4], [16.5, 18.6, 2], [25.1, 33.4, 2], [26.1, 29.6, 2], [304.8, 435.9, 4]], "BEB_cross_section_Å²": {"10 eV": 0.568, "12 eV": 1.18, "15 eV": 2.19, "20 eV": 4.51, "30 eV": 7.53, "50 eV": 9.64, "70 eV": 9.83, "100 eV": 9.25, "200 eV": 7.0, "500 eV": 3.96, "1000 eV": 2.36}, "its_peak": {"eV": 64, "Å²": 9.86}, "BEB_rate_coefficient_for_Maxwellian_electrons_m³_per_s": {"kT = 2 eV": {"value": 6.2e-16, "with_the_methods'_highest_and_lowest_ionisation_energies": [5.7e-16, 7.2e-16]}, "kT = 3 eV": {"value": 3.6e-15, "with_the_methods'_highest_and_lowest_ionisation_energies": [3.4e-15, 4e-15]}, "kT = 5 eV": {"value": 1.8e-14, "with_the_methods'_highest_and_lowest_ionisation_energies": [1.8e-14, 1.9e-14]}, "kT = 10 eV": {"value": 8e-14, "with_the_methods'_highest_and_lowest_ionisation_energies": [7.9e-14, 8.3e-14]}}, "on_G₀W₀'s_levels": {"G₀W₀_levels_[binding_eV,kinetic_eV,electrons,make-up]": [[8.3, 18.0, 2, "49% Si 3p, 26% Si 3s"], [11.0, 28.5, 2, "68% C 2p"], [13.9, 26.5, 4, "58% C 2p, 38% H 1s"], [14.6, 23.9, 4, "58% C 2p, 34% H 1s"], [15.4, 18.3, 2, "52% C 2p, 36% Si 3s"], [22.1, 34.3, 2, "52% C 2s, 38% H 1s"], [22.9, 29.8, 2, "50% C 2s, 34% H 1s"], [278.9, 435.5, 4, "99% C 1s", "DFT's"]], "BEB_cross_section_Å²": {"10 eV": 0.477, "12 eV": 1.12, "15 eV": 2.28, "20 eV": 4.88, "30 eV": 8.17, "50 eV": 10.4, "70 eV": 10.5, "100 eV": 9.89, "200 eV": 7.45, "500 eV": 4.2, "1000 eV": 2.5}, "its_peak": {"eV": 62, "Å²": 10.6}, "BEB_rate_coefficient_for_Maxwellian_electrons_m³_per_s": {"kT = 2 eV": 5.8e-16, "kT = 3 eV": 3.6e-15, "kT = 5 eV": 1.9e-14, "kT = 10 eV": 8.6e-14}, "agreement": "Its first level, at 8.34 eV, is 2% above ωB97M-V's vertical ionisation energy. Its peak is 7% above that on Hartree–Fock's levels, and its rate at kT = 3 eV is within 1% of theirs."}, "in_ωB97M-V": {"dipole_moment_D": 1.18, "mean_polarisability_Å³": 9.21}, "atoms_in_ωB97X-D3(BJ)_Å": "Si 0.000 0.000 0.000; C -0.346 1.863 0.084; H 0.457 2.288 0.706; H -1.289 2.109 0.583; H -0.303 2.360 -0.887; C -0.643 -0.456 1.725; H -0.383 0.281 2.493; H -0.342 -1.452 2.055; H -1.741 -0.453 1.648", "run_times": ["ωB97X-D3(BJ) relaxations of a neutral species, with its vibrations, and its single points in four functionals and with spin–orbit coupling, and its ions at that structure, its Hartree–Fock orbitals and its dipole in small fields, in PySCF (9 atoms): 266 s on 4 vCPUs (AMD EPYC).", "ωB97X-D3(BJ) single points of a neutral and its cation, with the neutral's Hartree–Fock orbitals and G0W0 levels, in PySCF (9 atoms): 16 s on 4 vCPUs (AMD EPYC)."]}